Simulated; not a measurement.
{"title": "CF₂ inserting into the Si–O back bond of (*O)₂SiF₂, on amorphous SiO₂ with 4.1 F per nm² (after 1 HF), at site 1", "sort": "insertion into a back bond", "process": "chemical etching, by neutral molecules or atoms in a vacuum, with no ions, light or solvent", "equation": "(*O)₂SiF₂ + CF₂(g) → (*O)SiF₂–CF₂–*O", "notation": "A star marks an atom that is bound to the rest of the solid, a dot a dangling bond, and (g) one molecule or atom in the gas.", "surface": "amorphous SiO₂ with 4.1 F per nm². The surface had already been through (*O)₃SiF + HF(g) → (*O)₂SiF₂ + *OH. Each earlier step gave the lowest such product that a search found, whatever its barrier. The values are those of this slab's site 1 alone, and a glass's other sites can differ widely, even with the same formula.", "molecules": ["CF₂, difluorocarbene"], "series": [{"series": "An insertion into one of a surface atom's bonds (the etchant: CF₂; the atom's end groups: F₂; the atom's bonds to the solid: 2; the earlier steps: 1 × HF; the kind of bond: one to the solid)", "what_changes": "the surface and its site", "here": "amorphous SiO₂ with 4.1 F per nm²; site 1; (*O)₂SiF₂; bond to *O (a back bond)"}, {"series": "An insertion into one of a surface atom's bonds (the etchant: CF₂; the surface: amorphous SiO₂ with 4.1 F per nm²; the site: 1; the atom's end groups at first: F; the kind of bond: one to the solid; the earlier steps' gas: HF)", "what_changes": "the number of earlier steps on that atom", "here": "1, (*O)₂SiF₂, bond to *O (a back bond)"}], "method": {"slab": "The slab was cut from a glass that the learned potential PET-MAD-S 1.6 quenched from the melt, and that r²SCAN+rVV10 relaxed to zero stress. Its lower part is held, and the cut bonds there are capped with H or OH. That potential chose which silanols to condense, and annealed the top, and r²SCAN+rVV10 then chose among several forms. F took the place of every silanol's OH, and one Si bears two. For this record DFT relaxed all but the 34 held atoms of the slab's 97 (Si₂₉H₇O₅₄F₇), in a periodic cell of 12.05 by 12.04 Å at 91° (1.45 nm²) that is 25 Å high. The cell's sides and the held atoms' places were set beforehand, with our DFT code, another plane-wave PAW code.", "dft": "Plane-wave PAW DFT in VASP 6.6.1, with a cutoff of 500 eV, the Γ point alone, Gaussian smearing of 0.01 eV and a dipole correction. Each gas is one molecule in a box, at the same cutoff. The PAW datasets are VASP's C_GW_new, F_GW_new, H_GW, O_GW_new and Si, whose projectors are applied in real space on slabs. Structures were converged on r²SCAN+rVV10's own forces, to 0.03 eV/Å unless a doubt says otherwise, by our optimiser, in which a learned potential only chooses the next point. Each energy is then a single point from a fresh start, with its total moment held at a whole number. Where a closed shell on a slab had orbitals that polarise easily, or a narrow gap, a start with opposed moments was tried too, and a triplet if that won, if the gap was narrow or, in r²SCAN+rVV10, if one atom had filled and empty levels close together. A molecule with a small gap was tried at other total moments. Other methods began from r²SCAN+rVV10's moments, and on a slab kept an open shell's total. The lowest state is given, and that search can miss a lower one. The values in HSE06-D3(BJ), rev-vdW-DF2 and RPBE are such single points on r²SCAN+rVV10's structures, and not those methods' own minima or saddles. RPBE has no dispersion term, so can put a state that dispersion binds, as it does a large adsorbed molecule, far too high. Short launches in RPBE start each run, seed its spins, and print the charges of r²SCAN+rVV10's orbitals, which they then hold still. Their energies and forces, of which VASP can warn, aren't used. HSE06's exact exchange is on VASP's coarser grid (PRECFOCK = Fast), which by an estimate puts about 1% of such cases off by 0.02 to 0.05 eV, or over 10% of a small value.", "search": "Paths were searched with the potential PET-MAD (PET-MAD-S 1.6, learned from r²SCAN without spin), with D3(BJ) added. From 2 choices of reacting atoms it relaxed 122 poses with the bonds half made, tried to climb from 15 of them to saddles, and drove the bonds from 10 other starts, and found 10 paths, repeats included. 4 of the lowest paths were then tried in DFT. The record gives one that runs downhill from the gas if there is one, and otherwise the lowest, preferring those without side reactions. Each saddle has a negative curvature in DFT, and was followed down on both sides. A lower path, or another reaction altogether, may exist. Any barrier between the gas and the path's start wasn't searched for in DFT. Beside those counts, a second search from 32 new starts, with another learned potential, offered DFT one further path. The path that is given came from it. The lowest product was also sought by a second search, from new starts.", "clusters": "A value “on a cluster” is the slab's in HSE06-D3(BJ), plus the named method's less HSE06-D3(BJ)'s on CH4F4O2Si2, which is cut from each structure around the reacting atoms, with H on its 4 cut bonds. A gas is its own cluster. Those runs are PySCF's, all-electron and scalar-relativistic (X2C), with density fitting and no counterpoise correction. The functionals are in x2c-TZVPPall with added diffuse functions, and the VV10 and rVV10 terms are evaluated on densities that were converged without them. CCSD(T) is on restricted Hartree–Fock orbitals in x2c-TZVPPall, with a frozen core, and without the empty natural orbitals that MP2 and HSE06 hardly fill. MP2 adds those orbitals and the step to x2c-QZVPPall with diffuse functions, without extrapolating. Whatever the cluster leaves out, such as most of a molecule's binding by dispersion, stays the hybrid's. As a test of the cut, the change from r²SCAN+rVV10 to HSE06-D3(BJ) in the barrier differs by 0.01 eV between cluster and slab, or 2% of that value. In six steps of deposition, ωB97M-V's values on a cluster lay a mean 0.07 eV (6%) from its values on the whole slab in our DFT code, mostly binding more, and 0.19 eV (25%) for one adsorption.", "zero_point_terms": "They are harmonic, from the vibrations of 9 atoms at and around the reacting bonds, with all the others held. DFT's are from central differences of 0.03 Å, which soften the turning of an X–H, so that a free H₂'s or HF's reads up to about 200i cm⁻¹. "}, "known_errors": ["Where 17 saddles from the same search were set against experiments, mostly for small molecules on silicon and metals, r²SCAN+rVV10's energy from the gas was off by 0.38 eV on average (70% of their mean size), and too low in 16. Against seven measured activation energies of eliminations from silanes, halodisilanes and germanes in the gas, r²SCAN+rVV10 with zero-point terms was off by 0.18 eV on average (8%), and missed our mark on the changes between like reactions (0.28 eV off, or about 100% of their mean size). On those molecules ωB97M-V (7%) and CCSD(T) (5%) met our marks. These checks, and any counts of repeated searches, are from calculations in our DFT code, another code. The quickest 26 of 28 steps that were searched afresh in both codes had the same sort of outcome, though in one a search found only a part of the path. Their r²SCAN+rVV10 barriers and other energies differed by a mean 0.018 eV (under 2%), and by at most 0.05 eV but for two reaction energies (0.13 and 0.28 eV), whose searches probably found different products. The other 2 weren't compared.", "In a random 44 steps with a whole barrier, a harder search from another seed moved that by a mean 0.04 eV (3%), and lowered no highest saddle by over 0.05 eV, but in two it found only a barrier 0.3 or 0.5 eV (5 or 48%) higher. Of eight with a partial or stray path, it lowered one by 1.05 eV (75% of those barriers' mean). Of 11 with no barrier, it gave a saddle in one. ", "Energies are electronic ones, extrapolated to no smearing, with no zero-point, thermal or entropy terms and no spin–orbit coupling. They hold for this slab and coverage, and the slab's size wasn't varied for this case.", "A surface that earlier steps prepared may not be in its lowest form. "], "reacting_bonds": {"mechanism_searched": "The bond parts, and CF₂ bridges its two atoms.", "site_and_mechanism": "directly", "bonds_to_form": ["Si74–C98", "O77–C98"], "bonds_to_break": ["Si74–O77"]}, "outcome": "One saddle was found on the path.", "values": [{"quantity": "barrier", "definition": "The energy of the saddle less that of the path's start.", "eV": {"r²SCAN+rVV10": 0.51, "CCSD(T) on a cluster": 0.93, "HSE06-D3(BJ)": 0.61, "rev-vdW-DF2": 0.48, "RPBE": 0.73, "ωB97M-V on a cluster": 0.82}, "agreement": "The slab's 3 methods with dispersion span 0.13 eV, or 25% of r²SCAN+rVV10's value.", "zero_point_term_to_add_eV": {"r²SCAN+rVV10": 0.04}}, {"quantity": "saddle's energy from the gas", "definition": "The energy of the saddle less that of the reactants apart. It's negative where the saddle lies below the gas's level.", "eV": {"r²SCAN+rVV10": 0.23, "CCSD(T) on a cluster": 0.71, "HSE06-D3(BJ)": 0.38, "rev-vdW-DF2": 0.27, "RPBE": 0.89, "ωB97M-V on a cluster": 0.59}, "agreement": "The slab's 3 methods with dispersion agree on the sign, and span 0.15 eV, or 65% of r²SCAN+rVV10's value. RPBE, without dispersion, has the same sign as r²SCAN+rVV10.", "zero_point_term_to_add_eV": {"r²SCAN+rVV10": 0.07}}, {"quantity": "reverse barrier", "definition": "The energy of the saddle less that of the path's end.", "eV": {"r²SCAN+rVV10": 1.13, "CCSD(T) on a cluster": 1.23, "HSE06-D3(BJ)": 1.23, "rev-vdW-DF2": 1.07, "RPBE": 0.96, "ωB97M-V on a cluster": 1.19}, "agreement": "The slab's 3 methods with dispersion span 0.16 eV, or 14% of r²SCAN+rVV10's value.", "zero_point_term_to_add_eV": {"r²SCAN+rVV10": -0.05}}, {"quantity": "largest rise", "definition": "Each method's own largest rise from one state to a later one, between the reactants and the products, among the states that it calculated. In r²SCAN+rVV10 it's from the path's start to the saddle.", "eV": {"r²SCAN+rVV10": 0.51, "CCSD(T) on a cluster": 0.93, "HSE06-D3(BJ)": 0.61, "rev-vdW-DF2": 0.48, "RPBE": 0.89, "ωB97M-V on a cluster": 0.82}, "agreement": "The slab's 3 methods with dispersion span 0.13 eV, or 25% of r²SCAN+rVV10's value.", "zero_point_term_to_add_eV": {"r²SCAN+rVV10": 0.04}}, {"quantity": "adsorption energy", "definition": "The energy of the path's start less that of the reactants apart. It's negative where the gas binds, before it reacts. Only places near the reacting sites were searched.", "eV": {"r²SCAN+rVV10": -0.28, "CCSD(T) on a cluster": -0.22, "HSE06-D3(BJ)": -0.23, "rev-vdW-DF2": -0.21, "RPBE": 0.15, "ωB97M-V on a cluster": -0.23}, "agreement": "The slab's 3 methods with dispersion agree on the sign, and span 0.07 eV, or 25% of r²SCAN+rVV10's value. RPBE, without dispersion, has the opposite sign to r²SCAN+rVV10.", "zero_point_term_to_add_eV": {"r²SCAN+rVV10": 0.03}}, {"quantity": "reaction energy", "definition": "The energy of the path's end less that of the reactants apart. It's negative where the step releases energy. The product is the minimum in which this path ends, and may not be the lowest.", "eV": {"r²SCAN+rVV10": -0.89, "CCSD(T) on a cluster": -0.51, "HSE06-D3(BJ)": -0.85, "rev-vdW-DF2": -0.81, "RPBE": -0.07, "ωB97M-V on a cluster": -0.61}, "agreement": "The slab's 3 methods with dispersion agree on the sign, and span 0.08 eV, or 9% of r²SCAN+rVV10's value. RPBE, without dispersion, has the same sign as r²SCAN+rVV10.", "zero_point_term_to_add_eV": {"r²SCAN+rVV10": 0.12}}, {"quantity": "reaction energy to the lowest product found", "definition": "The same equation's energy, to the lowest product of a separate search over sites and conformers, which a learned potential proposed and DFT relaxed. No path to that product was calculated. This case's series take this value. Its route or site: directly. In it O63 is bonded to C98 and Si48; Si74 is bonded to F96, F94, O77 and C98; C98 is bonded to F99, O63, F100 and Si74. In the lowest product F100 lies 2.5 Å under Si74, where it may not get directly from the gas.", "eV": {"r²SCAN+rVV10": -1.12, "HSE06-D3(BJ)": -1.03, "rev-vdW-DF2": -1.07, "RPBE": -0.4}, "agreement": "The slab's 3 methods with dispersion agree on the sign, and span 0.09 eV, or 8% of r²SCAN+rVV10's value. RPBE, without dispersion, has the same sign as r²SCAN+rVV10."}], "rate_constants": {"about": "log₁₀ of rates in s⁻¹ over one saddle at one site, by harmonic transition-state theory. Each takes its method's energies, and r²SCAN+rVV10's quantum vibrations of the atoms that the zero-point terms cover, with those under 50 cm⁻¹ raised to that. The spread is that of the methods with dispersion. It isn't the whole error, since tunnelling, other paths, anharmonic motion and the other atoms' entropy are left out. None is given where a barrier is too low for the theory, or from a molecule that the method binds by under 3kT. They haven't been checked against measurements, and aren't rates of growth or etching.", "tables": [{"of": "From the gas over the saddle. It's for a free site and an ideal gas at 1 Torr, and holds while adsorbed molecules mostly desorb again. None is given where they would mostly fill the site.", "rates": [{"celsius": 25, "log10_per_second": {"r²SCAN+rVV10": -4.4, "CCSD(T) on a cluster": -12.5, "HSE06-D3(BJ)": -6.9, "rev-vdW-DF2": -5.0, "RPBE": -15.4, "ωB97M-V on a cluster": -10.4}, "spread_in_decades": 8.1}, {"celsius": 250, "log10_per_second": {"r²SCAN+rVV10": -2.1, "CCSD(T) on a cluster": -6.8, "HSE06-D3(BJ)": -3.6, "rev-vdW-DF2": -2.5, "RPBE": -8.4, "ωB97M-V on a cluster": -5.6}, "spread_in_decades": 4.7}, {"celsius": 600, "log10_per_second": {"r²SCAN+rVV10": -0.8, "CCSD(T) on a cluster": -3.6, "HSE06-D3(BJ)": -1.6, "rev-vdW-DF2": -1.0, "RPBE": -4.6, "ωB97M-V on a cluster": -2.8}, "spread_in_decades": 2.8}]}, {"of": "From the path's start over the saddle. The molecule can desorb instead, so this doesn't rank gases by how readily they react.", "rates": [{"celsius": 25, "log10_per_second": {"r²SCAN+rVV10": 1.7, "CCSD(T) on a cluster": -5.4, "HSE06-D3(BJ)": 0.1, "rev-vdW-DF2": 2.2, "RPBE": null, "ωB97M-V on a cluster": -3.6}, "spread_in_decades": 7.6}, {"celsius": 250, "log10_per_second": {"r²SCAN+rVV10": 5.5, "CCSD(T) on a cluster": 1.4, "HSE06-D3(BJ)": 4.5, "rev-vdW-DF2": 5.7, "RPBE": null, "ωB97M-V on a cluster": 2.4}, "spread_in_decades": 4.3}, {"celsius": 600, "log10_per_second": {"r²SCAN+rVV10": 7.4, "CCSD(T) on a cluster": null, "HSE06-D3(BJ)": null, "rev-vdW-DF2": null, "RPBE": null, "ωB97M-V on a cluster": null}}]}, {"of": "Backwards from the path's end over the saddle.", "rates": [{"celsius": 25, "log10_per_second": {"r²SCAN+rVV10": -5.2, "CCSD(T) on a cluster": -6.9, "HSE06-D3(BJ)": -7.0, "rev-vdW-DF2": -4.3, "RPBE": -2.4, "ωB97M-V on a cluster": -6.3}, "spread_in_decades": 2.7}, {"celsius": 250, "log10_per_second": {"r²SCAN+rVV10": 2.8, "CCSD(T) on a cluster": 1.8, "HSE06-D3(BJ)": 1.8, "rev-vdW-DF2": 3.3, "RPBE": 4.4, "ωB97M-V on a cluster": 2.2}, "spread_in_decades": 1.5}, {"celsius": 600, "log10_per_second": {"r²SCAN+rVV10": 7.1, "CCSD(T) on a cluster": 6.5, "HSE06-D3(BJ)": 6.5, "rev-vdW-DF2": 7.4, "RPBE": 8.1, "ωB97M-V on a cluster": 6.7}, "spread_in_decades": 0.9}]}]}, "notes": ["Where two minima follow each other on the path, the saddle between them wasn't located. They can differ in conformation or in bonding."], "states": {"about": "All of these are r²SCAN+rVV10's, unless a key names another method. An atom's number is its place in the cell, and a bonded neighbour is any atom within about 1.3 times the sum of the covalent radii, which at a saddle can be a mere contact. Energies count from the surface before the step, with any arriving gas far away. An imaginary wavenumber is from DFT's curvature along a direction that the optimiser's model gave, so its size is roughly a lower limit. Stiff vibrations are the harmonic ones above 1300 cm⁻¹, of the atoms around the reacting bonds alone. A slab's gap and edges are those of the whole thin slab at its k-points, surface states and underside included, so they aren't the material's own. Where a molecule has no bound empty level, its LUMO is a state of its box. The dipole is the whole cell's, and is positive where its positive end is on top. Bader's charges are from VASP's smooth valence density, in basins that critic2 found, and in tests lay up to 0.23 e from those of our DFT code (about 6% of Si's, and 10% of H's). ", "in_order": [{"state": "the surface before the step", "is": "a minimum", "lengths_Å": {"Si74–O77": 1.6}, "bonded_neighbours_Å": {"Si74": "F96 1.56, F94 1.57, O77 1.60, O63 1.60", "O77": "Si69 1.60, Si74 1.60"}, "bader_charges_e": {"Si74": 3.28, "O77": -1.62}, "gap_eV": {"r²SCAN+rVV10": 6.51, "HSE06-D3(BJ)": 7.67}, "band_edges_from_the_vacuum_eV": {"r²SCAN+rVV10": {"highest_filled": -8.84, "lowest_empty": -2.33}, "HSE06-D3(BJ)": {"highest_filled": -9.83, "lowest_empty": -2.16}}, "dipole_e_Å": -0.88, "angles_deg": {"Si74–O77–Si69": 157}}, {"state": "the arriving gas", "is": "a molecule of CF₂", "bonded_neighbours_Å": {"C98": "F100 1.31, F99 1.31"}, "bader_charges_e": {"C98": 1.35}, "homo_lumo_gap_eV": {"r²SCAN+rVV10": 4.25, "HSE06-D3(BJ)": 5.7}}, {"state": "the path's start", "is": "a minimum", "energy_eV": -0.28, "lengths_Å": {"Si74–C98": 3.38, "O77–C98": 3.33, "Si74–O77": 1.6}, "bonded_neighbours_Å": {"Si74": "F96 1.56, F94 1.57, O77 1.60, O63 1.61", "O77": "Si69 1.60, Si74 1.60", "C98": "F99 1.30, F100 1.30"}, "bader_charges_e": {"Si74": 3.28, "O77": -1.63, "C98": 1.36, "sum over the atoms from the gas": 0.02}, "gap_eV": {"r²SCAN+rVV10": 4.26, "HSE06-D3(BJ)": 5.72}, "dipole_e_Å": -0.8}, {"state": "intermediate 1", "is": "a minimum", "energy_eV": -0.12, "lengths_Å": {"Si74–C98": 2.19, "O77–C98": 2.45, "Si74–O77": 1.64}}, {"state": "the saddle", "is": "a saddle", "energy_eV": 0.23, "lengths_Å": {"Si74–C98": 1.92, "O77–C98": 1.79, "Si74–O77": 1.84}, "angles_deg": {"O77–Si74–C98": 57, "Si74–O77–C98": 64}, "stiff_vibrations_per_cm": [1342], "bonded_neighbours_Å": {"Si74": "F94 1.58, F96 1.60, O63 1.63, O77 1.84, C98 1.92", "O77": "Si69 1.63, Si74 1.84", "C98": "F100 1.30, F99 1.30, Si74 1.92"}, "bader_charges_e": {"Si74": 3.25, "O77": -1.43, "C98": 1.18, "sum over the atoms from the gas": -0.14}, "gap_eV": {"r²SCAN+rVV10": 5.75, "HSE06-D3(BJ)": 7.13}, "dipole_e_Å": -0.66}, {"state": "the path's end", "is": "a minimum", "energy_eV": -0.89, "lengths_Å": {"Si74–C98": 1.89, "O77–C98": 1.37, "Si74–O77": 2.56}, "bonded_neighbours_Å": {"Si74": "F96 1.57, F94 1.57, O63 1.60, C98 1.89", "O77": "C98 1.37, Si69 1.62", "C98": "F100 1.36, F99 1.37, O77 1.37, Si74 1.89"}, "bader_charges_e": {"Si74": 3.16, "O77": -1.41, "C98": 1.21, "sum over the atoms from the gas": -0.11}, "gap_eV": {"r²SCAN+rVV10": 6.58, "HSE06-D3(BJ)": 7.73}, "dipole_e_Å": -0.93}]}, "structures": {"about": "Positions in Å of the reacting groups and the atoms that hold them, with the vacuum along +z. The minima and saddles are r²SCAN+rVV10's. The slab is periodic in its plane, so two bonded atoms may be printed a cell apart.", "the path's start": "O63 6.77 3.25 13.17; Si69 5.89 -0.25 14.22; Si74 5.52 2.87 14.10; O77 5.51 1.29 14.37; F94 4.22 3.32 13.36; F96 5.63 3.66 15.45; C98 2.65 2.24 15.79; F99 2.35 1.64 16.90; F100 1.74 3.16 15.64", "the saddle": "O63 6.80 3.22 13.21; Si69 5.86 -0.19 14.18; Si74 5.39 3.20 14.02; O77 5.42 1.38 14.26; F94 4.25 3.38 12.94; F96 5.59 4.58 14.80; C98 4.41 2.30 15.41; F99 4.87 2.02 16.59; F100 3.21 1.84 15.30", "the path's end": "O63 6.82 3.42 13.11; Si69 5.83 -0.27 14.17; Si74 5.43 3.78 13.81; O77 5.24 1.23 14.01; F94 4.30 3.94 12.74; F96 5.52 5.12 14.62; C98 5.00 2.27 14.87; F99 5.78 2.14 15.98; F100 3.71 2.22 15.30"}, "notes_on_the_results": {"doubts": ["This is one patch of 1.5 nm² of one glass, whose sites differ from each other and from other patches'. It has strained small rings, and hollows about 5 Å deep. Its highest filled level lies at its back."]}, "run_times": ["search for the lowest product with the learned potential PET-MAD and D3(BJ), 2 runs (97 to 100 atoms): 413 to 467 s each on 16 vCPUs (AMD EPYC).", "relaxations with the learned potential PET-MAD and D3(BJ) (97 atoms): 380 s on 8 vCPUs (AMD EPYC).", "search for the step's paths with the learned potential PET-MAD and D3(BJ) (100 atoms): 3,018 s on 16 vCPUs (AMD EPYC).", "starts for a second search with the learned potential PET-MAD and D3(BJ) (100 atoms): 583 s on 8 vCPUs (AMD EPYC).", "searches for saddles and their ends with a learned potential, and not DFT (100 atoms): 99 s on one shared H100.", "single points on a second search's paths with the learned potential PET-MAD and D3(BJ) (100 atoms): 39 s on 4 vCPUs (Intel Xeon).", "first guesses at the step's saddles with the learned potential PET-MAD and D3(BJ) (100 atoms): 386 s on 16 vCPUs (AMD EPYC).", "relaxations with a learned potential, and not DFT (100 atoms): 28 s on one shared H100.", "checks of the proposed structures with the learned potential PET-MAD and D3(BJ) (100 atoms): 32 s on 8 vCPUs (AMD EPYC).", "single points of a molecule or a capped cluster in HSE06-D3(BJ), ωB97M-V, r²SCAN+rVV10, in a triple-zeta basis, in PySCF, 5 runs (3 to 13 atoms): 28 to 157 s each on 8 vCPUs (AMD EPYC).", "CCSD(T) of a molecule or a capped cluster in a triple-zeta basis, with MP2 in a quadruple-zeta one, in PySCF, 2 runs (3 to 10 atoms): 13 to 195 s each on 8 vCPUs (AMD EPYC).", "CCSD(T) of a molecule or a capped cluster in a triple-zeta basis, with MP2 in a quadruple-zeta one, in PySCF, 3 runs (13 atoms): 297 to 735 s each on 16 vCPUs (AMD EPYC)."]}